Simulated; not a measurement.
{"formula": "Rb5CrCl8", "space_group": "Cmmm", "property": "refractive index and optical absorption", "method": {"name": "r²SCAN+U+rVV10 by independent particles, moved to HSE06's gap, without excitons, local fields, phonons or spin–orbit coupling", "program": "dft", "known_error": "We have no test on magnets, and in our tests on 54 other crystals with direct gaps over 1.2 eV, it missed the refractive index measured below the gap by 3% on average."}, "notes": ["In a magnet one shift for all transitions is crude, and those within an ion's own shell, which colour many such crystals, are missing.", "The onsets share the error of HSE06's gap. In our tests on 44 magnetic insulators of 3d metals, HSE06 missed the measured gap, mostly an edge of absorption, by 0.7 eV on average, and was usually too wide.", "Coordinates of k are in the reciprocal axes of the conventional cell.", "The remaining notes are on the crystal's structure and ground state.", "In our tests on five chlorides and bromides, the gap in r²SCAN with a U was up to 1.5 eV too narrow.", "r²SCAN+U+rVV10 can choose the wrong magnetic order, or give one to a crystal that really has none."], "caution": "The crystal's structure or ground state is in some doubt; see the notes after the results.", "values": {"refractive_index_at_long_wavelengths": 1.54, "electronic_permittivity": 2.37, "refractive_index_at_589_nm": 1.56, "refractive_index_at_589_nm_by_polarisation": {"along a": 1.56, "along b": 1.56, "along c": 1.57}, "birefringence_at_long_wavelengths": 0.009, "birefringence_at_589_nm": 0.01, "abbe_number": 35, "onset_of_direct_absorption_at_1_per_μm_eV": 4.64, "onset_above_band_gap_eV": 0.37, "onset_of_direct_absorption_at_10_per_μm_eV": 4.83, "direct_absorption_at_589_nm_per_μm": 0, "efficiency_of_an_ideal_solar_cell_0.5_μm_thick_by_direct_absorption_percent": 0.0}, "structure": {"cell": {"a": 9.175, "b": 12.615, "c": 9}, "sites": [["Rb", "2a", 0, 0, 0], ["Rb", "8m", 0.25, 0.25, 0.2522], ["Cr", "2d", 0, 0, 0.5], ["Cl", "4i", 0, 0.2533, 0], ["Cl", "4j", 0, 0.1898, 0.5], ["Cl", "8o", 0.1837, 0, 0.3141]], "relaxed_in": "r²SCAN+U+rVV10 (U = 1 eV on Cr)", "starting_structure": "a guess, made by putting other elements into another crystal's structure, and relaxing or resizing it with learned potentials"}, "ground_state": {"method": "r²SCAN+U+rVV10", "program": "dft", "energy_above_hull_meV_per_atom": 58, "magnetic_order": "ferromagnetic", "kind_of_order_is_decided_in_this_method": false}, "notes_on_the_results": {"notes": ["Every transition is moved up by 1.20 eV, which makes the least direct gap 4.32 eV, as in HSE06. The band gap in HSE06 is 4.26 eV, and without a phonon or the flip of a spin nothing is absorbed between the two.", "The transition across r²SCAN+U+rVV10's least direct gap, at the zone-boundary point k = (0, 1, 0.5), is forbidden or nearly so: its Kane energy 2|p|²/m is under 0.01 eV. The first transition at that point whose mean Kane energy is 1 eV or more lies 1.99 eV higher.", "Direct absorption that is under 1 per μm, but can still matter in a thick piece, begins at the least direct gap of 4.32 eV.", "The polarisations' onsets lie close together: their spread, from where one reaches 1 per μm to where all do, is 0.07 eV.", "Up to 11 eV, the mean ε₂, smoothed by 0.1 eV, has peaks of 1.0 at 5.0 eV, 3.8 at 6.5 eV, 2.0 at 8.0 eV and 2.1 at 10.3 eV.", "The remaining notes are on the crystal's structure and ground state.", "The magnetic order is undecided, since the lowest states are too close to rank with confidence. The spins lie 7.8 Å or more apart and hardly couple, so they would be paramagnetic at all but the lowest temperatures.", "The gap depends on the order: in r²SCAN+U+rVV10 and on the same k-points, another state, with opposed spins and no net moment, has a gap that is 0.06 eV wider."]}, "run_times": {"this_property": ["HSE06 single point with band energies (14 atoms, 3×3×3 k-mesh, bands at 6 k-points, spin-polarised): 23 s on 16 vCPUs (AMD EPYC).", "r²SCAN+U+rVV10 single point with independent-particle optics (14 atoms, 96 k-points, 48-point k-mesh for the optics, 152 bands, k·p interpolation between the k-points, spin-polarised): 24 s on 16 vCPUs (AMD EPYC).", "r²SCAN+U+rVV10 single point with independent-particle optics (14 atoms, 96 k-points, 1 k-point for the optics, 40 empty bands, spin-polarised): 23 s on 16 vCPUs (AMD EPYC).", "Together these used 19 vCPU-minutes."]}}